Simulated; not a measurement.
{"property": "binding energies and charge levels of a defect pair", "host": "α-Al₂O₃", "formula": "Al2O3", "space_group": "R-3c", "defect": "Y on a site of Al next to a vacancy of O", "symbol": "Y_Al–v_O", "method": "The defects' values and the gaps are calculated by DFT, and not measured. The main ones are the hybrid HSE06's, with PBE0's and r²SCAN's beside them where those were obtained. The program is the DFT code, a plane-wave PAW code, at 420 eV, with one mean-value k-point in each supercell. In every functional the cell is held at r²SCAN's lattice, and the host's sites and the distances between them are r²SCAN's. At each charge r²SCAN relaxed many starts in the small cell (sites, bonds made or broken, spins and random moves), and the best of those in the main cell. HSE06 then relaxed the best few at the charges that might be stable, with further starts where a carrier might settle on one atom. PBE0, whose gap is wider, relaxed HSE06's lowest states again. Charged cells have Kumagai and Oba's correction (Phys. Rev. B 89, 195205), by our own code, with the static permittivity. Band edges are the perfect crystal's in the same functional, a hybrid's from a coarse mesh plus r²SCAN's change to a fine one, and they aren't shifted to the measured gap. As a check of the size, r²SCAN's lowest structures were relaxed again in the large cell. There is no spin–orbit coupling, dispersion term or vibrational energy. Each run's spin is collinear and fixed. Open shells with no net spin were tried only on dangling bonds in a covalent crystal, or where some moments had turned over by themselves. Holes on separate anions were mostly tried only with parallel spins, so their net spin is undecided.", "known_error": "Against 60 measured levels of pairs, most of them in Si and none a deep one in an oxide, this method's HSE06 missed by 0.09 eV on average and by at most 0.42, so close levels or spins may be in the wrong order, and 14 of the 60 came out metastable or at or beyond a band's edge. Against 18 measured binding energies HSE06 missed by 0.21 eV on average and by at most 0.74, nearly always binding too strongly. Other functionals' values weren't checked against measurements. Levels in wide-gap oxides and nitrides are probably less sure, since they move with the share of exact exchange. The large cell moved about 95% of r²SCAN's levels and bindings by 0.09 eV or less, though it tends to move a layered host's further. Searching 61 defects again, with three times the random moves, found a lower state in HSE06 for 5 of them, by 0.2 to 0.5 eV, and at 7 of 183 stable charges.", "definitions": "The two parts are nearest neighbours of their kinds of site, and an interstitial lies beside its partner or on an atom beside it. A binding energy is the separate parts' energy less the pair's, so it's positive where they attract. At a fixed charge the parts share it in the cheapest way that their counted states allow, which may leave a hole (h⁺) or an electron (e⁻) to the crystal. At a given Fermi level each has its own stable charge, and electrons come and go at that level. A neutral defect is the lowest of its neutral state and its charged ones with their carriers given to the crystal, at the band's edge or self-trapped. Each charge has the lowest sites, shape and spin that were found for it, so a level may join states on unlike sites. Levels are thermodynamic. Stable charges, structures and unlabelled values are HSE06's. A level at or just beyond an edge is of a localised state, and may lie inside the real gap, above all where HSE06's is too narrow. Another functional's values are for the same charges, from its own valence band, and may lie outside its own gap. They're left out where no such state was obtained in it, or its lowest isn't counted. A state isn't counted if a carrier has over 30% of its weight spread on the far half of the atoms, so shallow, hydrogen-like levels are missing, and such a donor or acceptor shows as charged across the gap. Nor is one in which the host breaks down at an extreme charge, by joining its anions with more holes than the parts bring or by further atoms leaving their sites, though most that have a milder charge's shape do count, as do most pairs with v_O at +2. Such states weren't searched in full. A state's energy is its cell's less the perfect cell's, with its electrons exchanged at the valence band's top and no reservoir for its atoms. Its nearest atoms are in Å from its middle. An atom's moment is the spin in its share of the cell, which can be a neighbour's dangling bond's. A small v is a vacancy.", "notes_with_values_in_HSE06_unless_they_name_another_method": ["Some of these results are doubtful; see the notes after them."], "band_gap_eV": {"HSE06": 8.11, "PBE0": 8.86, "r2SCAN": 7.14}, "binding_energies": {"at_fixed_charge": [{"reaction": "Y_Al(+1) + v_O(+2) → Y_Al–v_O(+3)", "binding_eV": {"HSE06": 0.79, "r2SCAN": 0.7}}, {"reaction": "Y_Al(0) + v_O(+2) → Y_Al–v_O(+2)", "binding_eV": {"HSE06": 0.96, "PBE0": 0.96, "r2SCAN": 1.03, "r2SCAN_in_the_large_cell": 1.03}}, {"reaction": "Y_Al(0) + v_O(+1) → Y_Al–v_O(+1)", "binding_eV": {"HSE06": 1.07, "PBE0": 1.07, "r2SCAN": 1.18, "r2SCAN_in_the_large_cell": 1.17}}, {"reaction": "Y_Al(0) + v_O(0) → Y_Al–v_O(0)", "binding_eV": {"HSE06": 0.83, "PBE0": 0.83, "r2SCAN": 0.9, "r2SCAN_in_the_large_cell": 0.88}}, {"reaction": "Y_Al(0) + v_O(-1) → Y_Al–v_O(-1)", "binding_eV": {"HSE06": 1.82, "PBE0": 1.82, "r2SCAN": 1.9, "r2SCAN_in_the_large_cell": 1.89}}, {"reaction": "Y_Al(0) + v_O(-2) → Y_Al–v_O(-2)", "binding_eV": {"HSE06": 1.83, "PBE0": 1.83, "r2SCAN": 2.0, "r2SCAN_in_the_large_cell": 2.02}}], "by_fermi_level_in_HSE06": [{"fermi_level": "the valence band's top", "reaction": "Y_Al(+1) + v_O(+2) → Y_Al–v_O(+3)", "binding_eV": {"HSE06": 0.79}}, {"fermi_level": "mid-gap", "reaction": "Y_Al(0) + v_O(+1) → Y_Al–v_O(+1)", "binding_eV": {"HSE06": 1.07}}, {"fermi_level": "the conduction band's bottom", "reaction": "Y_Al(0) + v_O(-2) → Y_Al–v_O(-2)", "binding_eV": {"HSE06": 1.83}}], "between_neutral_defects_in_HSE06": {"binding_eV": {"HSE06": 0.83}, "with_their_carriers_in_the_crystal": []}, "further_apart_in_r2SCAN": {"charge": 2, "about": "Some pairings beyond nearest neighbours, on the nearest pair's kinds of site, each relaxed once at its spin, with no search. A negative energy means that it's bound more strongly.", "pairings": [{"sites_apart_Å": 3.22, "energy_above_the_nearest_pair_eV": {"r2SCAN": 0.98}}, {"sites_apart_Å": 3.43, "energy_above_the_nearest_pair_eV": {"r2SCAN": 1.09}}, {"sites_apart_Å": 3.56, "energy_above_the_nearest_pair_eV": {"r2SCAN": 0.9}}, {"sites_apart_Å": 3.86, "energy_above_the_nearest_pair_eV": {"r2SCAN": 0.74}}, {"sites_apart_Å": 4.16, "energy_above_the_nearest_pair_eV": {"r2SCAN": 0.27}}, {"sites_apart_Å": 4.33, "energy_above_the_nearest_pair_eV": {"r2SCAN": 0.67}}]}}, "stable_charges_in_HSE06": [3, 2, 1, 0, -1, -2], "charge_transition_levels": [{"transition": "(+3/+2)", "above_valence_band_eV": {"HSE06": 0.24, "r2SCAN": -0.4}, "below_conduction_band_in_HSE06_eV": 7.87}, {"transition": "(+2/+1)", "above_valence_band_eV": {"HSE06": 3.35, "PBE0": 3.73, "r2SCAN": 2.46, "r2SCAN_in_the_large_cell": 2.47}, "below_conduction_band_in_HSE06_eV": 4.75}, {"transition": "(+1/0)", "above_valence_band_eV": {"HSE06": 4.29, "PBE0": 4.68, "r2SCAN": 3.59, "r2SCAN_in_the_large_cell": 3.6}, "below_conduction_band_in_HSE06_eV": 3.81}, {"transition": "(0/-1)", "above_valence_band_eV": {"HSE06": 6.92, "PBE0": 7.31, "r2SCAN": 6.09, "r2SCAN_in_the_large_cell": 6.1}, "below_conduction_band_in_HSE06_eV": 1.18}, {"transition": "(-1/-2)", "above_valence_band_eV": {"HSE06": 7.84, "PBE0": 8.23, "r2SCAN": 7.11, "r2SCAN_in_the_large_cell": 7.09}, "below_conduction_band_in_HSE06_eV": 0.26}], "parts_alone": {"Y_Al": {"stable_charges_in_HSE06": [1, 0], "charge_transition_levels": [{"transition": "(+1/0)", "above_valence_band_eV": {"HSE06": 0.41, "PBE0": 0.79, "r2SCAN": -0.07, "r2SCAN_in_the_large_cell": -0.07}, "below_conduction_band_in_HSE06_eV": 7.7}], "levels_at_or_just_beyond_an_edge_in_HSE06": [{"transition": "(0/-1)", "above_valence_band_eV": {"HSE06": 8.36, "PBE0": 8.76, "r2SCAN": 7.53, "r2SCAN_in_the_large_cell": 7.52}, "below_conduction_band_in_HSE06_eV": -0.26, "below_conduction_band_in_PBE0_eV": 0.1}]}, "v_O": {"stable_charges_in_HSE06": [2, 1, 0, -2], "charge_transition_levels": [{"transition": "(+2/+1)", "above_valence_band_eV": {"HSE06": 3.46, "PBE0": 3.85, "r2SCAN": 2.6, "r2SCAN_in_the_large_cell": 2.61}, "below_conduction_band_in_HSE06_eV": 4.64}, {"transition": "(+1/0)", "above_valence_band_eV": {"HSE06": 4.05, "PBE0": 4.43, "r2SCAN": 3.31, "r2SCAN_in_the_large_cell": 3.31}, "below_conduction_band_in_HSE06_eV": 4.05}, {"transition": "(0/-2)", "above_valence_band_eV": {"HSE06": 7.89, "PBE0": 8.27, "r2SCAN": 7.15, "r2SCAN_in_the_large_cell": 7.16}, "below_conduction_band_in_HSE06_eV": 0.22}], "levels_of_metastable_charges_between": [{"transition": "(0/-1)", "above_valence_band_eV": {"HSE06": 7.91, "PBE0": 8.3, "r2SCAN": 7.1, "r2SCAN_in_the_large_cell": 7.11}, "below_conduction_band_in_HSE06_eV": 0.19}, {"transition": "(-1/-2)", "above_valence_band_eV": {"HSE06": 7.86, "PBE0": 8.25, "r2SCAN": 7.21, "r2SCAN_in_the_large_cell": 7.21}, "below_conduction_band_in_HSE06_eV": 0.25}]}}, "states": [{"method": "HSE06", "charge": 3, "stable_for_fermi_levels_eV": [0.0, 0.24], "net_spin_μB": 1, "structure": "One Al lies between the sites, with 6 O at 1.78 to 2.05 Å. One Y lies 0.51 Å from a 6-fold site of Al, with 9 O at 2.08 to 3.07 Å. A 6-fold site of Al is empty, 1.58 Å from the Al and 2.48 Å from the Y. A 4-fold site of O is empty, 3.26 Å from the Al and 1.37 Å from the Y. The two empty sites are 1.97 Å apart. Those two atoms are 3.36 Å apart. Its largest moments, in μB, are 0.79 on O.", "energy_eV": {"HSE06": -2749.084}, "of_which_Kumagai_Oba_correction_eV": 1.657, "nearest_atoms": ["Al -0.20 -0.93 1.71", "Y -0.12 1.45 -0.66", "O -0.98 0.55 1.11", "O -1.10 -2.31 1.01", "O 1.44 -0.94 0.94", "O -1.52 -0.79 -1.29", "O 0.51 -2.23 3.02", "O -1.73 -0.85 3.08", "O 0.63 0.38 3.06", "O -2.04 1.98 -1.23", "O 0.79 3.33 -1.21", "O 0.60 -2.23 -1.40", "Al 2.48 0.48 -2.21", "Al -0.33 -1.03 -2.69", "O 1.31 1.84 1.03", "Al -0.20 -0.89 4.20", "O -0.96 3.11 1.00", "O 1.42 -0.76 -3.27"]}, {"method": "HSE06", "charge": 2, "stable_for_fermi_levels_eV": [0.24, 3.35], "net_spin_μB": 0, "structure": "One Al lies between the sites, with 6 O at 1.78 to 2.07 Å. One Y lies 0.53 Å from a 6-fold site of Al, with 8 O at 2.07 to 3.04 Å. A 6-fold site of Al is empty, 1.57 Å from the Al and 2.47 Å from the Y. A 4-fold site of O is empty, 3.26 Å from the Al and 1.36 Å from the Y. The two empty sites are 1.97 Å apart. Those two atoms are 3.36 Å apart.", "energy_eV": {"HSE06": -2748.844}, "of_which_Kumagai_Oba_correction_eV": 0.776, "nearest_atoms": ["Al -0.19 -0.93 1.71", "Y -0.13 1.45 -0.66", "O -0.98 0.55 1.13", "O -1.12 -2.30 1.04", "O 1.45 -0.93 0.97", "O 0.51 -2.22 3.03", "O -1.60 -0.76 -1.26", "O -1.73 -0.84 3.09", "O 0.63 0.39 3.07", "O -2.05 2.00 -1.22", "O 0.55 -2.15 -1.35", "Al -0.28 -1.07 -2.57", "O 0.79 3.32 -1.21", "Al 2.48 0.48 -2.21", "O 1.31 1.84 1.03", "Al -0.20 -0.89 4.21", "O -0.96 3.12 1.01", "O -1.00 0.53 -3.22", "O 1.46 -0.73 -3.31"], "next_state_found": {"method": "HSE06", "higher_by_eV": {"HSE06": 0.07}, "net_spin_μB": 0, "structure": "One Y lies 0.42 Å from a 6-fold site of Al, with 9 O at 2.06 to 3.04 Å. A 4-fold site of O is empty, 1.52 Å from the Y."}}, {"method": "HSE06", "charge": 1, "stable_for_fermi_levels_eV": [3.35, 4.29], "net_spin_μB": 1, "structure": "One Y lies 0.44 Å from a 6-fold site of Al, with 9 O at 2.07 to 3.04 Å. A 4-fold site of O is empty, 1.52 Å from the Y. Its largest moments, in μB, are 0.24 on Al, 0.23 on Y and 0.14 on Al.", "energy_eV": {"HSE06": -2745.491}, "of_which_Kumagai_Oba_correction_eV": 0.258, "nearest_atoms": ["Y -0.73 -0.05 0.22", "Al 1.55 -1.56 -1.16", "Al 1.54 1.35 -1.59", "O -1.98 1.53 -0.26", "O -1.79 -1.77 -0.25", "Al 1.58 1.43 1.24", "O -0.17 -1.39 1.97", "O -0.09 1.24 1.99", "O -2.40 -0.04 1.96", "O 0.72 2.48 -0.19", "O 2.89 1.30 -0.21", "O -0.19 1.33 -2.25"], "next_state_found": {"method": "HSE06", "higher_by_eV": {"HSE06": 0.39}, "net_spin_μB": 1, "structure": "One Al lies between the sites, with 6 O at 1.77 to 2.08 Å. One Y lies 0.55 Å from a 6-fold site of Al, with 7 O at 2.10 to 2.93 Å. A 6-fold site of Al is empty, 1.58 Å from the Al and 2.44 Å from the Y. A 4-fold site of O is empty, 3.26 Å from the Al and 1.34 Å from the Y. The two empty sites are 1.97 Å apart. Those two atoms are 3.34 Å apart. Its largest moments, in μB, are 0.32 on Al, 0.25 on Y and 0.14 on Al."}}, {"method": "HSE06", "charge": 0, "stable_for_fermi_levels_eV": [4.29, 6.92], "net_spin_μB": 0, "structure": "One Y lies 0.44 Å from a 6-fold site of Al, with 8 O at 2.08 to 3.01 Å. A 4-fold site of O is empty, 1.55 Å from the Y.", "energy_eV": {"HSE06": -2741.198}, "of_which_Kumagai_Oba_correction_eV": 0, "nearest_atoms": ["Y 0.41 -0.61 0.22", "Al 0.44 2.04 -1.06", "Al -1.86 0.69 -1.51", "Al -1.96 0.67 1.16", "O 2.44 -0.65 -0.25", "O -0.35 -2.49 -0.25", "O -1.02 -0.70 1.99", "O 1.29 0.55 1.99", "O 1.23 -2.06 1.98", "O -2.57 -0.65 -0.20", "O -2.64 1.91 -0.19"]}, {"method": "HSE06", "charge": -1, "stable_for_fermi_levels_eV": [6.92, 7.84], "net_spin_μB": 1, "structure": "One Y lies 0.44 Å from a 6-fold site of Al, with 7 O at 2.12 to 2.99 Å and 1 Al at 2.70 Å. A 4-fold site of O is empty, 1.46 Å from the Y. Its largest moments, in μB, are 0.36 on Y, 0.22 on Al and 0.15 on Al.", "energy_eV": {"HSE06": -2734.276}, "of_which_Kumagai_Oba_correction_eV": 0.088, "nearest_atoms": ["Y -0.69 -0.02 0.25", "Al 1.42 -1.43 -1.09", "Al 1.47 1.20 -1.50", "Al 1.48 1.33 1.14", "O -2.03 1.52 -0.30", "O -1.78 -1.80 -0.31", "O -0.16 1.25 2.06", "O -0.21 -1.43 1.97", "O -2.46 -0.06 1.97", "O 0.66 2.60 -0.24"]}, {"method": "HSE06", "charge": -2, "stable_for_fermi_levels_eV": [7.84, 8.11], "net_spin_μB": 0, "structure": "One Y lies 0.46 Å from a 6-fold site of Al, with 6 O at 2.15 to 2.97 Å and 1 Al at 2.64 Å. A 4-fold site of O is empty, 1.43 Å from the Y.", "energy_eV": {"HSE06": -2726.433}, "of_which_Kumagai_Oba_correction_eV": 0.518, "nearest_atoms": ["Y -0.31 0.59 0.26", "Al -0.28 -1.81 -1.42", "Al 1.95 -0.44 -1.04", "Al -0.47 -1.91 1.10", "O -2.34 1.01 -0.31", "O 0.68 2.47 -0.33", "O 1.13 0.92 1.97", "O -1.20 -0.46 2.09", "O -1.19 2.18 1.98"], "next_state_found": {"method": "HSE06", "higher_by_eV": {"HSE06": 0.06}, "net_spin_μB": 2, "structure": "One Y lies 0.45 Å from a 6-fold site of Al, with 6 O at 2.17 to 3.06 Å and 2 Al at 2.66 to 2.75 Å. A 4-fold site of O is empty, 1.44 Å from the Y. Its largest moments, in μB, are 0.65 on Y, 0.27 on Al, 0.27 on Al and 0.17 on Al."}}, {"method": "HSE06", "charge": -3, "stable_for_fermi_levels_eV": null, "net_spin_μB": 1, "structure": "One Y lies 0.32 Å from a 6-fold site of Al, with 5 O at 2.14 to 2.32 Å and 3 Al at 2.61 to 2.68 Å. A 4-fold site of O is empty, 1.66 Å from the Y. Of the host's other atoms, these have drawn together: Al–Al from 3.22 to 2.53 Å. Of the host's other atoms, these have drawn apart: Al–O from 1.86 to 2.44 Å, Al–O from 1.97 to 2.62 Å and Al–O from 1.97 to 2.89 Å. Its largest moments, in μB, are 0.27 on Y and 0.26 on Al.", "energy_eV": {"HSE06": -2718.222}, "of_which_Kumagai_Oba_correction_eV": 1.248}], "search": {"charges_tried": [-4, -3, -2, -1, 0, 1, 2, 3, 4], "r2SCAN_relaxations_in_the_small_cell": 394, "r2SCAN_relaxations_in_the_main_cell": 36, "HSE06_relaxations": 17}, "host_crystal": {"lattice": "relaxed in r²SCAN", "primitive_cell_Å": ["-4.7587 0.0000 0.0000", "2.3794 -4.1212 0.0000", "-2.3794 1.3737 4.3315"], "atoms_Å": ["Al -4.7587 0.0000 1.9243", "Al 0.0000 -2.7474 2.4072", "Al -2.3794 -1.3737 0.2415", "Al -2.3794 -1.3737 4.0901", "O -3.3008 0.0000 3.2487", "O -1.4579 -2.7474 1.0829", "O -3.1083 -2.8586 3.2487", "O -1.6504 0.1112 1.0829", "O -0.7289 -1.2626 3.2487", "O -4.0298 -1.4849 1.0829"], "static_permittivity_in_r2SCAN_xx_yy_zz": [9.3, 9.3, 11.3], "supercells": {"small": {"atoms": 80, "nearest_image_Å": 9.5}, "main": {"atoms": 190, "nearest_image_Å": 12.7, "matrix": [[-2, -3, -1], [0, 2, -1], [3, 0, -1]], "k_point": [0.23, -0.23, -0.25]}, "large": {"atoms": 380, "nearest_image_Å": 16.1}}}, "notes_on_the_results": {"notes_with_values_in_HSE06_unless_they_name_another_method": ["Y_Al–v_O(+3) wasn't searched in full, and its shape wasn't carried to further charges.", "Y_Al–v_O(-2) has another spin within 0.1 eV, so its spin is undecided.", "Y_Al–v_O(-4) has a state in which atoms of the host have left their sites to take the further electrons, which isn't counted. It would lie under the more positive charges for a Fermi level above 8.06 eV.", "Y_Al–v_O(-3) has a state in which atoms of the host have left their sites to take the further electrons, which isn't counted. It would lie under the more positive charges for a Fermi level above 8.05 eV.", "Y_Al–v_O(+4) has a state in which atoms of the host have joined or left their sites to take the further holes, which isn't counted. It would lie under the less positive charges for a Fermi level below 0.16 eV.", "v_O(-4) has a state in which atoms of the host have left their sites to take the further electrons, which isn't counted. It would lie under the more positive charges for a Fermi level above 8.07 eV."]}, "run_times": ["search of many r²SCAN relaxations, four at a time, in the small cell, 13 runs (79 to 80 atoms): 300 to 779 s each on 16 vCPUs (AMD EPYC).", "r²SCAN relaxation, in the main cell, 43 runs: 31 to 155 s each on 8 vCPUs (AMD EPYC, Intel Xeon).", "HSE06 band edges, in the primitive cell (10 atoms): 9 s on 32 vCPUs (AMD EPYC).", "r²SCAN band edges, in the primitive cell, 2 runs (10 atoms): 8 to 29 s each on 32 vCPUs (AMD EPYC).", "HSE06 relaxation, in the main cell, 18 runs: 5 to 15 s each on one H100.", "r²SCAN relaxation, in the large cell: 32 s on 32 vCPUs (AMD EPYC).", "r²SCAN relaxation, in the large cell, 6 runs: 5 to 11 s each on one H100.", "PBE0 relaxation, in the main cell, 7 runs: 5 to 8 s each on one H100.", "PBE0 band edges, in the primitive cell (10 atoms): 10 s on 32 vCPUs (AMD EPYC)."]}